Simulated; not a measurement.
{"what": "The passage of one Fe atom through graphene with a four-atom hole (one C and its three neighbours).", "series": ["Metals through graphene with a four-atom hole (one C and its three neighbours) (the metal changes)", "Fe through openings in graphene (the opening changes)"], "method": "Plane-wave PAW DFT in our DFT code, with a smooth cutoff about 510 eV, Gaussian smearing of 0.05 eV, a dipole correction and a search for lower electronic states at each minimum and top. Structures, and every value that names no other method, are from r²SCAN+rVV10 on a shifted 2×2 k-mesh, at its own lattice constant. The values of HSE06+rVV10, rev-vdW-DF2, RPBE are single points at those structures, and not their own minima or saddles. HSE06's rVV10 has our DFT code's own fitted damping. RPBE has no dispersion. Each value under energies includes the change that r²SCAN+rVV10 gave on a shifted 4×4 k-mesh. The periodic cell is neutral, with one guest, and the sheet free-standing, with no substrate, metal film or field. Energies are static, with no zero-point or thermal terms, and with collinear spin and no spin–orbit coupling.", "search": "The learned potential PET-MAD-S 1.6 proposed the structures: it dropped the atom on up to ten spots of each face (or of one, where they're alike) and put it at 16 random places in the sheet, all within 3.0 Å of the defect's middle. The minima and tops given here were then relaxed in r²SCAN+rVV10, with every atom free and the cell fixed, the tops by a climbing elastic band. The atom was also dropped into the widest channel in r²SCAN+rVV10 itself. The path is the lowest over all those hops, which may be joined through copies by symmetry. Hops that looked far lower than the highest weren't climbed. No path was tried on which the atom stays behind in place of one of the sheet's, so a lower route may exist.", "lab_check": "The barriers are unchecked, as we found no measured one for a metal's passage through a known opening. Against related measurements, mostly on supported sheets or bulk crystals, r²SCAN+rVV10 missed two of our marks. Taking a top under the free atom's energy plus 0.3 eV as passable, it gave 4 of 5 reported outcomes (3 of them inferred with DFT's help), but not the only one that was blocked, Au at bilayer silica. For K on graphene it gave a binding 46% (0.46 eV) stronger, and a height just over 7% lower, than those on graphite, against marks of 25% and 7%. It met our marks on 6 bond lengths in graphene's holes (1.2% off on average; 4 are EXAFS fits of N-doped carbon powders) and on adatoms' sites and magnetism (5 of 6 right, but not Co's site).", "known_errors": "The search can miss a lower path or minimum. A second one, with other random starts and twice the effort, moved 5 of 58 random cases' barriers by over 0.1 eV: one down by 0.4 eV (53%), and four up by 8 to 14%. Another learned potential led DFT to a barrier over 0.1 eV lower in 2 of 27 (by 4 to 5%), and to such a deeper minimum in 1 of 28 (by 7% of its binding). Cells about twice as large moved 10 barriers by 0.05 eV on average (1.5% of their mean, but 45% of the smallest), and their binding energies by up to 7%, though the cases that depend most on the k-mesh weren't among them. In 4 cases VASP, on the same structures, differed by up to 0.02 eV in the barrier (at most 8%) and up to 0.13 eV in the binding energy (29% of that one).", "definitions": "A minimum counts if the guest has pulled none of the sheet's atoms from its place and lies within 3.8 Å of the defect's axis, or else only where no other was found. A landing is the lowest such one that an atom dropped from that side relaxed into, which can lie within the sheet, or at which the proposed paths stopped at over 0.5 Å from the middle on that side, if the way from there has the same top. A barrier is the path's top over that landing, so it leaves out the energy to get away again afterwards. The binding energy is the free atom's and the empty sheet's, less that of the deepest minimum that counts, which needn't lie on the path. A height is over the sheet's middle plane, as that lies about the atom. The solid metal is bcc Fe.", "empty_sheet": {"cell": "C68", "unstrained_lattice_constant_A": 2.455, "faces_are_alike": true, "widest_straight_channel_radius_to_the_nuclei_A": 2.25, "buckling_A": 0.0, "cell_moment_muB": {"r²SCAN+rVV10": 1.0, "HSE06+rVV10": 1.0, "rev-vdW-DF2": 0.0, "RPBE": 0.0}, "about_the_moments": "On the finer k-mesh r²SCAN+rVV10 gives the cell 1.22 μB, so these moments, and the splitting of any levels, come partly from the coarser one.", "work_function_of_the_upper_face_eV": 4.84, "about": "This is the lowest form that was found from starts near the plain cut. One whose atoms have hopped to other sites could be lower.", "largest_move_as_the_opening_relaxed_A": 0.43}, "free_atom_moment_muB": {"r²SCAN+rVV10": 4.0, "HSE06+rVV10": 4.0, "rev-vdW-DF2": 4.0, "RPBE": 4.0}, "outcome": "From above the atom relaxes as far as it does from below, so no barrier was found on the way in. What holds it back is the depth of its minimum. Another drop stopped further out, at a height of 1.6 Å and 2.0 eV higher in r²SCAN+rVV10, and the hop in from there wasn't climbed. In r²SCAN+rVV10 the opening holds the atom 3.4 eV more tightly than the perfect sheet does, so getting away costs more than passing.", "energies": {"barrier_from_above_eV": {"r²SCAN+rVV10": 0.0}, "binding_energy_eV": {"r²SCAN+rVV10": 4.03, "HSE06+rVV10": 3.33, "rev-vdW-DF2": 3.75, "RPBE": 2.83}, "deepest_minimum_over_the_solid_metal_eV": {"r²SCAN+rVV10": 0.86}, "deepest_minimum_over_an_adatom_on_the_perfect_sheet_eV": {"r²SCAN+rVV10": -3.37, "HSE06+rVV10": -3.19, "rev-vdW-DF2": -3.2, "RPBE": -2.85}}, "agreement": {"binding_energy": "The 4 functionals span 1.20 eV (30% of r²SCAN+rVV10's value), and agree on the sign."}, "landing_from_above": {"height_A": -0.0, "nearest_neighbours_A": {"C": [1.84, 1.84]}, "guest_hirshfeld_moment_muB": 2.48, "guest_bader_charge_e": 0.97, "sheet_bonds_opened": ["C–C from 1.73 to 2.46 Å"], "largest_move_of_a_sheet_atom_A": 0.36, "cell_moment_muB": {"r²SCAN+rVV10": 2.0, "HSE06+rVV10": 2.0, "rev-vdW-DF2": 2.0, "RPBE": 2.0}, "about_the_moments": "On the finer k-mesh r²SCAN+rVV10 gives the cell 2.2 μB, so these moments, and the splitting of any levels, come partly from the coarser one.", "work_function_of_the_upper_face_eV": 4.5}, "structures": {"about": "Cartesian positions in Å, from r²SCAN+rVV10, of the guest and of 24 of the sheet's atoms about its way.", "cell": [[14.728, 0.0, 0.0], [-7.364, 12.755, 0.0], [0.0, 0.0, 14.0]], "empty": ["C -0.87 2.08 0.00", "C -1.16 3.49 0.00", "C 2.44 -4.18 0.00", "C 1.37 -1.79 0.00", "C 2.44 -2.75 0.00", "C 2.23 -0.29 0.00", "C 3.61 -0.74 0.00", "C 0.87 2.08 0.00", "C 2.08 1.20 0.00", "C 0.00 4.28 0.00", "C 1.16 3.49 0.00", "C 3.71 -2.14 0.00", "C 4.84 -0.02 0.00", "C 3.50 2.02 0.00", "C -3.61 -0.74 0.00", "C -3.71 -2.14 0.00", "C -2.44 -2.76 0.00", "C -2.24 -0.28 0.00", "C -3.50 2.02 0.00", "C -2.09 1.21 0.00", "C 0.00 -4.04 0.00", "C 1.20 -4.85 0.00", "C -1.37 -1.79 0.00", "C 0.00 -2.41 0.00"], "landing_from_above": ["Fe 0.61 -0.35 0.00", "C -0.91 2.10 0.00", "C -1.15 3.51 0.00", "C 2.42 -4.23 0.00", "C 1.18 -2.10 0.00", "C 2.40 -2.81 0.00", "C 2.41 0.03 0.00", "C 3.63 -0.68 0.00", "C 0.99 2.16 0.00", "C 2.30 1.43 0.00", "C 0.00 4.31 0.00", "C 1.18 3.55 0.00", "C 3.64 -2.10 0.00", "C 4.88 0.02 0.00", "C 3.60 2.14 0.00", "C -3.61 -0.76 0.00", "C -3.73 -2.15 0.00", "C -2.49 -2.80 0.00", "C -2.27 -0.26 0.00", "C -3.50 2.02 0.00", "C -2.11 1.22 0.00", "C -0.05 -4.19 0.00", "C 1.19 -4.93 0.00", "C -1.37 -1.94 0.00", "C -0.09 -2.70 0.00"]}, "run_times": ["relaxation with r²SCAN+rVV10 in our DFT code (2 atoms): 4 s on 8 vCPUs (AMD EPYC).", "starting structures, relaxed by the learned potential PET-MAD-S 1.6 (68 atoms): 57 s on 4 vCPUs (AMD EPYC).", "r²SCAN+rVV10 relaxations in our DFT code, with searches for lower electronic states, 22 runs (68 to 69 atoms): 73 to 832 s each on 16 vCPUs (AMD EPYC, Intel Xeon, Intel Xeon Platinum 8259CL).", "a search for resting places and paths, by the learned potential PET-MAD-S 1.6 (69 atoms): 114 s on 8 vCPUs (AMD EPYC).", "single points in our DFT code, with searches for lower electronic states, by r²SCAN+rVV10, rev-vdW-DF2, RPBE, 4 runs (1 to 69 atoms): 260 to 1,197 s each on 16 vCPUs (AMD EPYC, Intel Xeon).", "HSE06+rVV10 single point in our DFT code, started from r²SCAN+rVV10's, with searches for lower electronic states, 4 runs (1 to 69 atoms): 28 to 57 s each on one H200.", "r²SCAN+rVV10 relaxation of the solid metal in our DFT code (1 atoms): 9 s on 8 vCPUs (AMD EPYC)."]}